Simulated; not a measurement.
{"formula": "HfTaGe", "space_group": "P4/nmm", "property": "relaxed structure and formation energy", "method": {"name": "r²SCAN", "program": "dft", "known_error": "On alloys and other crystals with few anions or none in our tests, it missed measured formation enthalpies by 0.05 eV per atom and volumes by 1.5% on average. Its competing phases and elements may have used any of our builds. Put on one zero, their energies agreed within 0.13 meV per atom in nine of ten, but about one magnetic run in fifty ended in another state."}, "notes": ["A learned potential took the relaxation's first steps, and DFT finished it. No distortion of lower symmetry was looked for, except any that an order of spins or orbitals brings, so the crystal may be unstable against one.", "The values with spin–orbit coupling rest on a further run, with no atom moved. All the others leave it out.", "The hull is built from a list of measured and predicted phases of these elements, in the same method. Most of those were relaxed by a learned potential and then loosely by DFT, which in a few left the potential's cell as it was.", "In our tests the cohesive energies of 22 transition metals missed by 0.4 eV per atom on average, and a compound carries its elements' errors in proportion.", "The states at the Fermi level are averaged over about 0.1 eV.", "The formation energy is relative to hcp Hf, bcc Ta and diamond Ge."], "structure": {"origin_choice": 2, "cell": {"a": 3.832, "c": 7.451}, "sites": [["Hf", "2c", 0.25, 0.25, 0.3624], ["Ta", "2a", 0.75, 0.25, 0], ["Ge", "2c", 0.25, 0.25, 0.7352]], "relaxed_in": "r²SCAN", "before_relaxation": {"source": "a calculated one from the Alexandria database", "space_group": "P4/nmm", "origin_choice": 2, "cell": {"a": 3.852, "c": 7.476}, "sites": [["Hf", "2c", 0.25, 0.25, 0.3623], ["Ta", "2a", 0.75, 0.25, 0], ["Ge", "2c", 0.25, 0.25, 0.7338]]}}, "values": {"formation_energy_eV_per_atom": -0.618, "energy_above_hull_meV_per_atom": 22, "cohesive_energy_eV_per_atom": 6.68, "band_gap_eV": 0.0, "states_at_fermi_level_per_eV_per_atom": 0.35, "unenhanced_sommerfeld_coefficient_mJ_per_K2_per_mol_of_atoms": 0.83, "density_g_per_cm3": 13.11, "volume_Å3_per_atom": 18.24, "magnetic_order": "none", "formation_energy_with_spin_orbit_eV_per_atom": -0.621, "band_gap_with_spin_orbit_eV": 0.0, "states_at_fermi_level_with_spin_orbit_per_eV_per_atom": 0.36, "dimensions_of_bonding": 3, "is_polar": false, "nearest_neighbours_Å": {"Ta–Ta": 2.71, "Ta–Ge": 2.75, "Hf–Ge": 2.78}, "neighbours": {"Hf": "5 Ge (1 at 2.78 and 4 at 2.81 Å), 4 Ta at 3.31 Å and 4 Hf at 3.40 Å", "Ta": "4 Ta at 2.71 Å, 4 Ge at 2.75 Å and 4 Hf at 3.31 Å [distorted cuboctahedron]", "Ge": "4 Ta at 2.75 Å and 5 Hf (1 at 2.78 and 4 at 2.81 Å)"}, "shortest_distances_of_other_pairs_Å": {"Ge–Ge": 3.83}, "lowest_mixture_of_other_formulas": [{"formula": "Hf3Ta2Ge3", "space_group": "P6_3/mcm", "share_of_atoms": 0.889, "formation_energy_eV_per_atom": -0.663, "structure_is_from": "Alexandria"}, {"formula": "Ta", "space_group": "P-42_1m", "share_of_atoms": 0.111, "formation_energy_eV_per_atom": -0.01, "lies_below_the_elements_reference": true, "structure_is_from": "the Materials Project"}], "energy_above_that_mixture_meV_per_atom": -28}, "notes_on_the_results": {"notes": ["The crystal lies 22 meV per atom above another structure of this formula, one built by analogy with a form of ZrMnGe, in space group Pnma. That structure has a formation energy of −0.641 eV per atom and 18.1 Å³ per atom, and is listed with 12 atoms in its primitive cell. On its own mesh of k-points, that structure's gap is zero in r²SCAN.", "The relaxed crystal is itself among the listed phases, one built by analogy with a form of HfVGe.", "No lower state came from starting with parallel spins."]}, "run_times": {"relaxation_and_ground_state": ["The learned potential PET-MAD, first guess at the structure, which DFT may not use (6 atoms): 11 s on 4 vCPUs (Intel Xeon).", "r²SCAN single point, 5 runs (6 atoms): from 7 s (294 k-points, light settings) to 13 s (810 k-points) on 4 vCPUs (Intel Xeon), summing to 50 s.", "r²SCAN relaxation (6 atoms, 384 k-points, 6 steps): 18 s on 4 vCPUs (Intel Xeon).", "r²SCAN single point with band energies (6 atoms, 400 k-points, bands at 175 k-points): 13 s on 4 vCPUs (Intel Xeon).", "r²SCAN single point with density of states (6 atoms, 216 k-points, 1,728-point k-mesh for the density of states): 15 s on 4 vCPUs (Intel Xeon).", "r²SCAN+SOC single point with density of states (6 atoms, 216 k-points, 1,728-point k-mesh for the density of states): 24 s on 16 vCPUs (Intel Xeon).", "Together these used 14 vCPU-minutes."]}}